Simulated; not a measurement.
{"formula": "LaVON", "space_group": "P4/nmm", "property": "band gap", "method": {"name": "HSE06, without phonons or spin–orbit coupling", "program": "dft", "known_error": "In our tests HSE06 closed several narrow gaps, of up to 0.3 eV, and an optical one of 0.75 eV. A zero can also be false where the real crystal has a lower symmetry."}, "notes": ["The calculation keeps the crystal's symmetry, so it could miss a gap that needs orbitals or charges to order, or atoms to pair."], "caution": "The crystal's structure or ground state is in some doubt; see the notes after the results.", "structure": {"origin_choice": 2, "cell": {"a": 3.916, "c": 8.622}, "sites": [["La", "2c", 0.25, 0.25, 0.3501], ["V", "2a", 0.75, 0.25, 0], ["O", "2b", 0.75, 0.25, 0.5], ["N", "2c", 0.25, 0.25, 1.0449]], "relaxed_in": "r²SCAN", "starting_structure": "a calculated one from the Open Quantum Materials Database"}, "values": {"band_gap_eV": 0.0}, "ground_state": {"method": "r²SCAN", "program": "dft", "energy_above_hull_meV_per_atom": 214, "band_gap_eV": 0.0, "magnetic_order": "none"}, "notes_on_the_results": {"notes": ["The remaining notes are on the crystal's structure and ground state.", "The crystal's relaxation moved far from the starting structure."]}, "run_times": {"this_property": ["HSE06 single point with band energies (8 atoms, 128 k-points, bands at 9 k-points): 23 s on 16 vCPUs (AMD EPYC).", "HSE06 single point (8 atoms, 128 k-points): 18 s on 16 vCPUs (AMD EPYC).", "Together these used 11 vCPU-minutes."]}}